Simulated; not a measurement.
{"formula": "BaYAgSe3", "space_group": "Cmcm", "property": "point defect", "of": {"defect": "Ba vacancy"}, "method": {"name": "HSE06 supercell at one k-point, with the atoms held where r²SCAN+rVV10 left them after a search in PBEsol, and corrected for its size", "program": "VASP 6.6.1, with our DFT code for the band gap and the permittivities, and pydefect 0.10.1 for the correction", "known_error": "This sort of defect wasn't checked systematically, but donors' levels deeper than 0.1 eV were 0.3 eV from measured ones on average, and anion vacancies' 0.5 eV; it binds localised holes less deeply than our study in r²SCAN, by up to 2 eV in the widest gaps."}, "notes": ["Charges from +2 to −2 were calculated, in a supercell of 48 atoms whose images lie 9.5 Å apart. There, at one mean-value k-point, away from Γ, VASP relaxed 26 defect structures with PBEsol, and then, with r²SCAN+rVV10, the best at each charge that the defect held. A relaxation stops, often at its first step in the second functional, once it is predicted to gain under 4 meV more in the first or 8 meV in the second, and that gain is counted. One that runs out of steps may have up to 50 meV left. The size correction (after Kumagai and Oba) uses a static permittivity of 12.8 to 16.5 by axis.", "At a charge of 0 or above, the vacancy's holes can bond the anions around it in many ways. So further starting structures brought those anions together, or moved one towards the empty site. The most promising new structures, if any, were also relaxed in r²SCAN+rVV10, and count where it finds them clearly lower. A still lower one isn't ruled out.", "A shallow level's depth isn't the hybrid's own, since the model takes its mass and permittivity from the study in r²SCAN.", "The remaining notes are on the crystal's structure and ground state.", "r²SCAN+rVV10 puts Cu's and Ag's filled d levels too high, so such a compound's gap is typically 0.6 to 1.1 eV too narrow, and can close."], "caution": "Some of these results are doubtful; see the notes after them.", "structure": {"cell": {"a": 4.253, "b": 14.098, "c": 10.678}, "sites": [["Ag", "4c", 0, 0.4682, 0.25], ["Ba", "4c", 0, 0.7503, 0.25], ["Y", "4a", 0, 0, 0], ["Se", "4c", 0, 0.0787, 0.25], ["Se", "8f", 0, 0.3629, 0.0494]], "relaxed_in": "r²SCAN+rVV10", "starting_structure": "a measured one from the Crystallography Open Database"}, "values": {"host_band_gap_eV": 2.07, "stable_charges": [0, -1, -2], "further_charges_may_be_stable": true, "transition_levels": [{"charges": "0/-1", "above_valence_band_eV": null, "below_conduction_band_eV": null}, {"charges": "-1/-2", "above_valence_band_eV": 0.12, "below_conduction_band_eV": 1.95, "kind": "shallow acceptor"}]}, "ground_state": {"method": "r²SCAN+rVV10", "program": "our DFT code", "energy_above_hull_meV_per_atom": 0, "magnetic_order": "none"}, "notes_on_the_results": {"notes": ["VASP then ran HSE06 on three of the defect's structures and on the perfect cell, with the atoms held. Those are the states that were stable in r²SCAN or might become so, and the hybrid hasn't tested any other charge. The valence-band top is the perfect cell's highest level, moved by r²SCAN's step from its k-point to the true top, and the gap of 2.1 eV is HSE06's by our DFT code.", "As the Fermi level rises through the gap, the defect's charge goes from 0 to −1, then −2. (0/−1) isn't settled: at a charge of 0, its hole might trap itself in so polar a crystal, and no distortion that would trap it was calculated. (−1/−2) is shallow: no deeper state of its hole was found, and a hydrogen-like model with a calculated band mass of 0.52 free-electron masses binds it by roughly 0.12 eV. It isn't known whether the defect can turn positive.", "Counting from the valence-band top, the study from r²SCAN+rVV10's energies, in the same gap, has (0/−1) not settled; (−1/−2) at 0.19 eV. That study's energy at a charge of −1 isn't plain r²SCAN's, whose self-interaction tends to spread a carrier. The trapped hole's energy is taken from its orbital, as calculated in the same structure without that carrier.", "At a charge of −2, its 8 nearest Se (at first 3.22 to 3.57 Å away) move about 0.05 Å outwards, and its 2 nearest Ag (at first 3.74 Å away) move by under 0.05 Å on average.", "These further numbers aren't settled. By HSE06's own states, at 0, −1 and −2, (0/−2) lies 0.04 eV above the valence-band top, and the metastable (0/−1) lies 0.10 eV above the valence-band top. The energy of so spread a hole depends on the cell. At its one k-point, the perfect crystal's highest filled level lies 0.24 eV below the valence-band top, and the hole gains up to 0.10 eV by exchange with itself."]}, "run_times": {"this_property": ["Our DFT code, r²SCAN single point, 2 runs (12 atoms): 15 s (48 k-points) and 25 s (144 k-points) on 4 vCPUs (AMD EPYC).", "Our DFT code, r²SCAN single point with band energies (12 atoms, 48 k-points, bands at 52 k-points): 10 s on 16 vCPUs (AMD EPYC).", "Our DFT code, r²SCAN single point with band energies, 2 runs (12 atoms): 11 s (48 k-points, bands at 8 k-points) and 13 s (81 k-points, bands at 4 k-points) on 4 vCPUs (AMD EPYC).", "Our DFT code, HSE06 single point (12 atoms, 48 k-points): 1.8 min on 16 vCPUs (AMD EPYC).", "Our DFT code, r²SCAN DFPT Γ-point phonons, permittivity and Born charges with their ground state (12 atoms, 81 k-points, further k-points of its own for the field's response): 76 s on 16 vCPUs (AMD EPYC).", "pydefect, finite-size charge corrections, 24 runs: 2 to 4 s each on 4 vCPUs, summing to 56 s.", "Its runs, timed or not, include those on the perfect crystal, and the semilocal search for the defect's structures."]}}